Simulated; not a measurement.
{"formula": "CoSe", "space_group": "P4/nmm", "property": "altermagnetism and spin splitting", "method": {"name": "r²SCAN+rVV10", "program": "dft", "known_error": "Its classing of a given order agreed with a second analysis for all 137 antiferromagnets in our tests, so it is as sure as the calculated order and structure."}, "notes": ["In the calculated order, spins are opposed in half of the Co–Co pairs at 2.60 Å and in all at 3.67 Å. The real crystal's pattern can be another.", "The remaining notes are on the crystal's structure and ground state.", "Without a U, r²SCAN+rVV10 can turn an insulating sulfide or selenide with moments into a metal, as r²SCAN did GaV₄S₈ in our tests, though most such metals had no gap in HSE06 either.", "r²SCAN+rVV10 can give a metal moments that are too large, or that the real one lacks, and can choose the wrong order.", "r²SCAN puts the magnetic metals Cr, Fe and Co too low in energy beside many of their compounds, so this crystal's energy above the hull may be too high."], "caution": "The crystal's structure or ground state is in some doubt; see the notes after the results.", "structure": {"origin_choice": 2, "cell": {"a": 3.672, "c": 5.452}, "sites": [["Co", "2a", 0.75, 0.25, 0], ["Se", "2c", 0.25, 0.25, 0.2668]], "relaxed_in": "r²SCAN+rVV10", "starting_structure": "a calculated one from the Open Quantum Materials Database"}, "values": {"is_altermagnet": false, "largest_spin_moment_within_a_sphere_μB": 1.59}, "ground_state": {"method": "r²SCAN+rVV10", "program": "dft", "energy_above_hull_meV_per_atom": 106, "magnetic_order": "antiferromagnetic"}, "notes_on_the_results": {"notes": ["It isn't an altermagnet, since a translation takes one spin's atoms to the other's, which makes the two spins' bands the same at every k-point. None of the orders that were searched is one.", "The remaining notes are on the crystal's structure and ground state.", "Another structure of this formula, one built by analogy with a form of MnSe, in space group F-43m, lies 73 meV per atom below the crystal.", "Another structure of this formula, one from the Materials Project in space group P6_3/mmc, lies 39 meV per atom below the crystal."]}}